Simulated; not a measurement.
{"formula": "RbCrSnCl6", "space_group": "P312", "property": "band gap", "method": {"name": "HSE06, without phonons or spin–orbit coupling, but for the values that name the coupling", "program": "dft", "known_error": "In our tests on 44 magnetic insulators of 3d metals, HSE06 missed the measured gap, mostly an edge of absorption, by 0.7 eV on average, and was usually too wide."}, "notes": ["Whether the gap is direct is judged in the zone of the magnetic cell, which is twice as large as the crystal's primitive cell and folds its bands.", "Excitations within a partly filled d shell can absorb light far below this gap.", "That is with the moments along c, and is only an estimate, since a magnet's band edges may be other states in the two methods.", "The remaining notes are on the crystal's structure and ground state.", "r²SCAN+U+rVV10 can choose the wrong magnetic order, or give one to a crystal that really has none."], "values": {"band_gap_eV": 2.74, "gap_type": "indirect, but nearly direct", "least_direct_gap_eV": 2.77, "band_gap_with_spin_orbit_eV": 2.73, "sizes_of_the_largest_moments_within_atomic_spheres_μB": {"Cr": 2.75}}, "structure": {"cell": {"a": 6.868, "c": 6.767}, "sites": [["Rb", "1a", 0, 0, 0], ["Cr", "1d", "1/3", "2/3", 0.5], ["Sn", "1f", "2/3", "1/3", 0.5], ["Cl", "6l", 0.0506, 0.3922, 0.2944]], "relaxed_in": "r²SCAN+U+rVV10 (U = 1 eV on Cr)", "starting_structure": "a calculated one from the Alexandria database"}, "ground_state": {"method": "r²SCAN+U+rVV10", "program": "dft", "energy_above_hull_meV_per_atom": 72, "band_gap_eV": 1.83, "band_gap_with_spin_orbit_eV": 1.83, "magnetic_order": "antiferromagnetic"}, "notes_on_the_results": {"notes": ["The gap with spin–orbit coupling is HSE06's, less the 0.01 eV that the coupling takes from the gap in r²SCAN+U+rVV10 on this structure."]}, "run_times": {"this_property": ["HSE06 single point with band energies (18 atoms, 18 k-points, bands at 4 k-points, spin-polarised): 95 s on 16 vCPUs (Intel Xeon)."]}}